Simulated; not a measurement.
{"formula": "Ce(PO4)Cl", "space_group": "C2/m", "property": "spin–orbit splittings at the band edges", "method": {"name": "r²SCAN with spin–orbit coupling", "program": "dft", "known_error": "In our tests on 11 semiconductors with no atom heavier than tellurium, r²SCAN's split-off energies were typically 5% under the measured ones (in Carrier and Wei, arXiv:cond-mat/0403409), while its gaps are usually too narrow, and its spin splittings have had only one test against measurement (Sakano et al., arXiv:1205.3005)."}, "notes": ["The bands, and so the gap, were made self-consistent with spin–orbit coupling, with no atom moved.", "The crystal has an inversion, which with time reversal keeps every level twofold, so no band's spins are split.", "Coordinates of k are in the reciprocal axes of the conventional cell.", "The remaining notes are on the crystal's structure and ground state.", "The gap in r²SCAN is typically 20 to 30% too narrow, by our tests."], "values": {"r²SCAN_gap_without_the_coupling_eV": 1.2, "r²SCAN_gap_with_the_coupling_eV": 1.08, "valence_top_at": "Γ", "conduction_bottom_at": "zone-boundary point k = (1, 0, −0.5)", "valence_spin_splitting_meV": 0, "valence_spin_splitting_coefficient_α_eV_Å": 0, "conduction_spin_splitting_meV": 0, "conduction_spin_splitting_coefficient_α_eV_Å": 0}, "structure": {"cell": {"a": 9.777, "b": 6.92, "c": 6.492, "beta": 104.53}, "sites": [["Ce", "4i", 0.2393, 0, 0.1483], ["P", "4i", 0.3641, 0, 0.7347], ["O", "4i", 0.2868, 0, 0.4998], ["O", "4i", 0.477, 0, 0.2358], ["O", "8j", 0.1844, 0.3254, 0.1493], ["Cl", "4i", 0.0216, 0, 0.7643]], "relaxed_in": "r²SCAN", "starting_structure": "a calculated one from the Alexandria database"}, "ground_state": {"method": "r²SCAN", "program": "dft", "energy_above_hull_meV_per_atom": 0, "magnetic_order": "none"}, "notes_on_the_results": {"notes": ["Without the coupling, neither edge is a threefold level that lies clear of the other bands, so no split-off energy is given."]}, "run_times": {"this_property": ["r²SCAN+SOC single point with band energies (14 atoms, 48 k-points, with a search for the band edges over many further k-points): 51 s on 16 vCPUs (AMD EPYC)."]}}